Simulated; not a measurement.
{"formula": "Mo2CrGe", "space_group": "P4_2/mmc", "property": "magnetic ordering temperature, exchange couplings and magnons", "method": {"name": "r²SCAN linear response, with a classical Monte Carlo", "program": "The DFT code and UppASD 6.0.2"}, "notes": ["The spins are turned slightly, with all the electrons free to relax, and the energy is mapped on E = −Σ J e·e over pairs of unit vectors, so a positive J favours parallel spins.", "The Curie–Weiss temperature is much rougher than an ordering temperature, and can have the wrong sign where couplings compete.", "A coupling's neighbours are the number of such pairs that an atom of its first site has, on average.", "The remaining notes are on the crystal's structure and ground state.", "r²SCAN puts the magnetic metals Cr, Fe and Co too low in energy beside many of their compounds, so one that has been made can seem unstable, most of all where that element is among its competing phases.", "r²SCAN can give a metal moments that are too large, or that the real one lacks, and can choose the wrong order."], "caution": "Some of these results are doubtful; see the notes after them.", "values": {"neel_temperature_K": 537, "mean_field_temperature_K": 1830, "curie_weiss_temperature_K": -1640, "model_keeps_the_order": true, "magnon_bandwidth_meV": 503, "fastest_magnon_speed_km_per_s": 180, "mean_spins_with_what_they_induce_μB": {"Cr": 1.94}, "chief_couplings": [{"pair": "Cr–Cr", "distance_Å": 2.4, "neighbours": 2, "spins": "opposed", "J_meV": -222.5}, {"pair": "Cr–Cr", "distance_Å": 5.47, "neighbours": 4, "spins": "opposed", "J_meV": -4.9}, {"pair": "Cr–Cr", "distance_Å": 5.47, "neighbours": 4, "spins": "opposed", "J_meV": 4.7}, {"pair": "Cr–Cr", "distance_Å": 6.96, "neighbours": 4, "spins": "parallel", "J_meV": 3.4}]}, "structure": {"cell": {"a": 4.922, "c": 4.792}, "sites": [["Mo", "4j", 0.253, 0, 0], ["Cr", "2f", 0.5, 0.5, 0.25], ["Ge", "2c", 0, 0.5, 0]], "relaxed_in": "r²SCAN", "starting_structure": "a calculated one from the Open Quantum Materials Database"}, "ground_state": {"method": "r²SCAN", "program": "dft", "energy_above_hull_meV_per_atom": 48, "magnetic_order": "antiferromagnetic"}, "notes_on_the_results": {"notes": ["In this calculation it is a metal.", "All of one atom's couplings add up to: Cr +474 meV. In such a sum each counts as positive where it favours this order. The model fades them out between 12 and 24 Å, and each sum is of the faded ones, though the chief couplings are given whole. In the model, parallel spins lie 448 meV per spin above this order, with the structure held.", "In the model this order is stable against every small turn, so no spiral, canting or other order lies lower.", "The magnons are from linear spin-wave theory without anisotropy. The long waves' speed in the slowest direction couldn't be settled. The higher magnons would be broadened by the electrons' spin flips.", "The response is on a k-mesh of 686 points, with a smearing of 0.1 eV.", "A metal's distant couplings converge slowly. In our test on 142 metals of up to 16 atoms, by the force theorem, a k-mesh 1.5 times as fine, with the couplings faded out by 36 Å, changed the mean-field temperature by a median 1%. It changed those stiffnesses and magnon speeds that we would give as values by a median 3%, and one in ten by over 14%, and it reversed the order's stability against small turns in 9 of the metals."]}, "run_times": {"this_property": ["r²SCAN single point (8 atoms, 128 k-points, spin-polarised, light settings): 9 s on 4 vCPUs (AMD EPYC).", "r²SCAN single point with exchange couplings (8 atoms, 686 k-points, spin-polarised): 6.8 min on 8 vCPUs (Intel Xeon).", "UppASD, classical Heisenberg Monte Carlo temperature scan with the model's ground state and spin waves (2 spins and 960 couplings per cell, supercells of some thousands of spins): 18 min on 2 vCPUs (AMD EPYC).", "Together these used 91 vCPU-minutes."]}}